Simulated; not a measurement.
{"formula": "Li2TaNbO6", "space_group": "R3", "property": "Raman spectrum", "method": {"name": "harmonic modes at Γ, from force constants, Born charges and Raman tensors by perturbation theory in r²SCAN, with Placzek's formula for a powder's areas at 532 nm and 300 K, off resonance", "program": "The DFT code, with our own scripts for the modes, their symmetries and their areas", "known_error": "In our tests on 40 insulators, half of 110 measured Raman lines were met within 1.4%, and nine in ten within 7%; the line of largest area was the one that is measured strongest in 8 of 10 crystals (whose spectra we took from memory), and no efficiency was set against a measured one."}, "notes": ["Strongest means of largest area. Widths aren't calculated, and a narrow line may stand taller.", "Only a few kinds of bond are examined in naming a mode's motion, so it may also stretch others.", "Polar modes are given at their transverse frequencies, with only the Raman area that is scattered within about 15 cm⁻¹ of those. Their longitudinal and oblique waves scatter at other frequencies, and are left out of the lines, the total and the shares.", "The values leave out spin–orbit coupling.", "The remaining notes are on the crystal's structure and ground state.", "In a wide-gap oxide of Ti, V, Nb, Ta, Mo or W, the gap in r²SCAN is typically 0 to 15% below the measured edge of absorption, by our tests."], "caution": "Some of these results are doubtful; see the notes after them.", "structure": {"cell": {"a": 5.136, "c": 13.84}, "sites": [["Li", "3a", 0, 0, 0], ["Li", "3a", 0, 0, 0.4965], ["Ta", "3a", 0, 0, 0.7152], ["Nb", "3a", 0, 0, 0.2159], ["O", "9b", 0.0456, 0.3437, 0.7814], ["O", "9b", 0.0466, 0.7029, 0.2817]], "relaxed_in": "r²SCAN", "starting_structure": "an ordered model of a disordered alloy, made by putting other elements into a structure from the Materials Project or the Crystallography Open Database and relaxing it with the learned potential PET-OMat"}, "values": {"lines_allowed_by_symmetry": 18, "strongest_line_cm-1": 609, "strongest_line_percent_of_area": 22, "strongest_line_efficiency_1e-9_per_cm_per_sr": 860, "total_efficiency_1e-9_per_cm_per_sr": 3900, "lines": [{"frequency_cm-1": 150, "symmetry": "E", "area_percent_of_strongest": 71, "kinetic_energy_and_motion": "O 61%, Ta 19%, Nb 18%"}, {"frequency_cm-1": 201, "symmetry": "A", "area_percent_of_strongest": 3, "kinetic_energy_and_motion": "Li 35%, Ta 28%, Nb 21%"}, {"frequency_cm-1": 216, "symmetry": "E", "area_percent_of_strongest": 41, "kinetic_energy_and_motion": "O 55%, Nb 19%, Ta 17%"}, {"frequency_cm-1": 233, "symmetry": "A", "area_percent_of_strongest": 80, "kinetic_energy_and_motion": "O 69%, Nb 16%"}, {"frequency_cm-1": 261, "symmetry": "E", "area_percent_of_strongest": 19, "kinetic_energy_and_motion": "O 90%"}, {"frequency_cm-1": 270, "symmetry": "A", "area_percent_of_strongest": 17, "kinetic_energy_and_motion": "Li 89%"}, {"frequency_cm-1": 304, "symmetry": "A", "area_percent_of_strongest": 6, "kinetic_energy_and_motion": "O 47%, Li 37%"}, {"frequency_cm-1": 321, "symmetry": "E", "area_percent_of_strongest": 27, "kinetic_energy_and_motion": "O 47%, Li 23%, Nb 21%"}, {"frequency_cm-1": 355, "symmetry": "A", "area_percent_of_strongest": 4, "kinetic_energy_and_motion": "O 96%"}, {"frequency_cm-1": 361, "symmetry": "E", "area_percent_of_strongest": 4, "kinetic_energy_and_motion": "Li 73%, O 24%"}, {"frequency_cm-1": 379, "symmetry": "E", "area_percent_of_strongest": 18, "kinetic_energy_and_motion": "Li 81%"}, {"frequency_cm-1": 398, "symmetry": "A", "area_percent_of_strongest": 1, "kinetic_energy_and_motion": "O 66%, Nb 19%"}, {"frequency_cm-1": 446, "symmetry": "E", "area_percent_of_strongest": 14, "kinetic_energy_and_motion": "O 98%"}, {"frequency_cm-1": 458, "symmetry": "A", "area_percent_of_strongest": "<1", "kinetic_energy_and_motion": "O 79%, Li 16%"}, {"frequency_cm-1": 580, "symmetry": "E", "area_percent_of_strongest": 47, "kinetic_energy_and_motion": "O 96%; stretches Nb–O and Ta–O"}, {"frequency_cm-1": 609, "symmetry": "A", "area_percent_of_strongest": 100, "kinetic_energy_and_motion": "O 98%; stretches Ta–O and Nb–O"}, {"frequency_cm-1": 664, "symmetry": "E", "area_percent_of_strongest": 3, "kinetic_energy_and_motion": "O 91%; stretches Ta–O and Nb–O"}, {"frequency_cm-1": 902, "symmetry": "A", "area_percent_of_strongest": 2, "kinetic_energy_and_motion": "O 99%; stretches Ta–O and Nb–O"}], "optical_modes_by_where_symmetry_allows_them": {"Raman and infrared": "9A + 9E"}, "mean_electronic_permittivity": 4.79}, "ground_state": {"method": "r²SCAN", "program": "dft", "energy_above_hull_meV_per_atom": 2, "magnetic_order": "none"}, "notes_on_the_results": {"notes": ["The line at 233 cm⁻¹ is 80% as strong as the strongest, so a small error could make them change places.", "In the vibration at 609 cm⁻¹, with the largest move of an atom taken as 0.1 Å, the first-order changes of length include −0.07 to +0.10 Å for Nb–O (1.89 to 2.11 Å long, and changing most at 1.89), −0.07 to +0.10 Å for Ta–O (1.90 to 2.10 Å long, and changing most at 1.90) and −0.04 to −0.02 Å for Li–O (2.03 to 2.27 Å long, and changing most at 2.03).", "A separate calculation of its harmonic spectrum, by frozen waves, found no imaginary mode at its own wavevectors."]}, "run_times": {"this_property": ["r²SCAN DFPT Γ-point phonons, permittivity and Born charges with their ground state (10 atoms, 98 k-points, further k-points of its own for the field's response): 14 s on 16 vCPUs (AMD EPYC).", "r²SCAN DFPT Raman tensors and χ⁽²⁾ with their ground state (10 atoms, 3×3×3 k-mesh, 4×4×4 k-mesh for the density and further k-points of its own for the field's response): 19 s on 16 vCPUs (AMD EPYC).", "Together these used 8.8 vCPU-minutes."]}}